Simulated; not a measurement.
{"formula": "SrCu2O4", "space_group": "I4_1/a", "property": "point defect", "of": {"defect": "Li on Sr's site"}, "method": {"name": "r²SCAN supercell at one k-point, searched from several starting structures in PBEsol, corrected for its size, and set against HSE06's band edges", "program": "VASP 6.6.1, with our DFT code for the band edges and the permittivity, and pydefect 0.10.1 for the correction", "known_error": "Twenty-four acceptors' levels were 0.26 eV from measured ones on average, and mostly too deep; formation energies were 0.5 eV off for Schottky and Frenkel pairs, nearly all in halides, and a like calculation of neutral oxygen vacancies was 0.8 eV off."}, "notes": ["Charges from +1 to −1 were calculated, in a supercell of 70 atoms whose images lie 9.5 Å apart. There, at one mean-value k-point, away from Γ, VASP relaxed eleven defect structures with PBEsol, and then, with r²SCAN, the best at each charge that the defect held. A relaxation stops, often at its first step in the second functional, once it is predicted to gain under 4 meV more in the first or 8 meV in the second, and that gain is counted. One that runs out of steps may have up to 50 meV left. The size correction (after Kumagai and Oba) uses a static permittivity of 9.6 to 14.7 by axis.", "This Li has no valence electron left to give once the defect's charge is −1, so at +1 the further holes are on the host's atoms. Only the nearest neighbours are listed, so longer bonds may be left out.", "The remaining notes are on the crystal's structure and ground state.", "In our tests on oxides and fluorides of Cu or Ag that is beyond divalent, the gap in r²SCAN was typically 45 to 65% narrower than HSE06's, which may itself be too wide."], "caution": "Some of these results are doubtful; see the notes after them.", "structure": {"origin_choice": 2, "cell": {"a": 5.954, "c": 9.464}, "sites": [["Sr", "4a", 0, 0.25, 0.125], ["Cu", "8d", 0, 0, 0.5], ["O", "16f", 0.1426, 0.0103, 0.3283]], "relaxed_in": "r²SCAN", "starting_structure": "a calculated one, made by putting other elements into a structure from the Materials Project or the Crystallography Open Database and relaxing it with the learned potential PET-OMat"}, "values": {"host_band_gap_eV": 2.31, "stable_charges": [1, -1], "transition_levels": [{"charges": "+1/-1", "above_valence_band_eV": 0.89, "below_conduction_band_eV": 1.42}], "formation_energy_with_fermi_level_at_valence_band_top_eV": {"+1": 2.12, "-1": 3.9}, "formation_energy_with_fermi_level_in_mid_gap_eV": 2.74, "growth_for_these_energies": {"chemical_potentials_from_elements_at_0_K_eV": {"Li": -2.63, "Sr": -5.26}, "in_equilibrium_with": ["solid CuO from the Materials Project", "solid Li₃CuO₃ from the Materials Project", "solid SrCuO₂ from the Materials Project"]}}, "ground_state": {"method": "r²SCAN", "program": "our DFT code", "energy_above_hull_meV_per_atom": 0, "magnetic_order": "none"}, "notes_on_the_results": {"notes": ["Aligned by the mean electrostatic potential, HSE06's valence-band top lies 1.01 eV below r²SCAN's, and its conduction-band bottom 0.33 eV above r²SCAN's, whose gap is 0.97 eV with the supercell's settings. Unless it is said below, a deep level stays put while those edges move, so its depth changes by that edge's shift.", "The level (+1/−1) takes more than one electron at once (negative U), and there the charge 0 lies 0.41 eV higher with its hole self-trapped (and its self-interaction taken out).", "At a charge of −1, it has 4 O at 2.14 to 2.33 Å, where Sr had 8 O at 2.54 to 2.60 Å (of which 4 O are now 2.75 to 3.03 Å away), and lies 0.5 Å off the site. At a charge of +1, it has 7 O at 2.06 to 2.69 Å, where Sr had 8 O at 2.54 to 2.60 Å (of which 1 O is now 2.85 Å away), and lies 0.6 Å off the site, and one O atom has moved 1.2 Å towards the defect's site, and two O have formed a bond of 1.43 Å.", "By these energies the crystal can't form from O₂ at 1000 K and 1 bar (−1.10 eV for O), so the growth that needs the least of that gas is taken, whether or not it is the best.", "The following capture's numbers are only for information, and aren't settled, since one of its two states is never stable. At a charge of 0 the defect can capture an electron from the conduction-band bottom, which frees 1.83 eV. The atoms then move, by 1.1 amu^½ Å in mass-weighted distance, and give 0.13 eV to phonons, so the emission peaks at 1.71 eV. Of that relaxation, 0.06 eV is the correction for the cell's size, mostly for the ions' polarisation beyond it. The motion and its forces are only those within the cell. They relax too little within the cell for the phonons' energy to be told from noise, but by a classical estimate the band is 0.19 eV wide at half its height at 300 K. As it came, that energy is 50 meV, for a Huang–Rhys factor of 2.5, which is only for information. The two states' parabolas cross 5.8 eV up, which is the classical barrier to capture without light. Any error in HSE06's gap passes into these energies. This capture is at the level (0/−1), 0.48 eV above the valence-band top and 1.83 eV below the conduction-band bottom. That isn't among the levels above, since the state at a charge of 0 misses being stable by 0.41 eV where it comes nearest. In that state the hole traps itself. 26% of its orbital is on one O, with 17% in all on two more O and 9% on one Cu nearby. The first O's 2 bonds to Cu, of 1.83 Å, hardly change, and its bond to Sr, of 2.49 Å, lengthens by 0.06 Å.", "With the Fermi level at the valence-band top, the formation energy is 3.42 eV at a charge of 0. By these runs that charge is never stable."]}, "run_times": {"this_property": ["Our DFT code, r²SCAN single point (14 atoms, 4×4×4 k-mesh): 5 s on 4 vCPUs (Intel Xeon 6975P-C).", "Our DFT code, HSE06 single point with band energies (14 atoms, 5×5×5 k-mesh, bands at 1 k-point): 53 s on 16 vCPUs (Intel Xeon).", "Our DFT code, r²SCAN single point with band energies (14 atoms, 5×5×5 k-mesh, bands at 4 k-points): 5 s on 4 vCPUs (AMD EPYC).", "Our DFT code, r²SCAN DFPT Γ-point phonons, permittivity and Born charges with their ground state (14 atoms, 128 k-points, further k-points of its own for the field's response): 48 s on 16 vCPUs (Intel Xeon).", "pydefect, finite-size charge corrections, 23 runs: 1 to 4 s each on 4 vCPUs (AMD EPYC), summing to 52 s.", "Its runs, timed or not, include those on the perfect crystal, and any on an element, but not those behind its hull of competing phases."]}}